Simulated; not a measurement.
{"formula": "SrF2", "space_group": "Fm-3m", "property": "the gap in a hybrid made for molecules, with unscreened exchange at long range", "method": {"name": "a long-range corrected hybrid, starting from the crystal as relaxed in r²SCAN", "program": "dft", "settings": {"hybrid": "CAM-B3LYP"}, "run_in": "CAM-B3LYP", "as_run": ["The DFT code calculated the crystal as relaxed in r²SCAN, with no atom moved, in CAM-B3LYP, which has 19% exact exchange at short range and 65% at long range, with parameters fitted to molecules."], "in_general": "CAM-B3LYP (Yanai et al., 2004) and LC-ωPBE (Vydrov and Scuseria, 2006) lack a crystal's screening. Spin–orbit coupling and zero-point motion are left out. Allowing for those, in our tests CAM-B3LYP's gaps were 1 to 3 eV too wide in semiconductors and main-group oxides, and LC-ωPBE's 4 to 5, reaching 5 and 7 with partly filled d shells. CAM-B3LYP was within about 1 eV in alkali halides and alkaline-earth fluorides. The DFT code gives the levels and the moments. Our own scripts find the band edges, taking levels between the k-mesh's points from a like hybrid of shorter range."}, "notes": ["The DFT code calculated the crystal as relaxed in r²SCAN, with no atom moved, in CAM-B3LYP, which has 19% exact exchange at short range and 65% at long range, with parameters fitted to molecules."], "structure": {"cell": {"a": 5.791}, "sites": [["Sr", "4a", 0, 0, 0], ["F", "8c", 0.25, 0.25, 0.25]], "relaxed_in": "r²SCAN", "starting_structure": "a measured one from the Crystallography Open Database"}, "values": {"band_gap_by_CAM-B3LYP_in_eV": 12.14}, "notes_on_the_results": {"notes": ["Band gap (CAM-B3LYP): 12.14 eV, indirect, from X to Γ. The least direct gap is 12.24 eV, at Γ. r²SCAN's own gap is 7.60 eV, and its least direct gap is 7.70 eV."]}, "run_times": {"this_calculation": ["CAM-B3LYP single point (3 atoms, 5×5×5 k-mesh): 2 s on 16 vCPUs (Intel Xeon).", "The DFT code, double-range-separated hybrid single point with band energies (3 atoms, 5×5×5 k-mesh, bands at 4 k-points): 12 s on 16 vCPUs (Intel Xeon).", "Together these used 3.7 vCPU-minutes."]}}